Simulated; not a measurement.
{"formula": "Cs4RhO4", "space_group": "I4/m", "property": "relaxed structure and formation energy", "method": {"name": "r²SCAN+rVV10", "program": "dft"}, "notes": ["A learned potential took the relaxation's first steps, and DFT finished it. No distortion of lower symmetry was looked for, except any that an order of spins or orbitals brings, so the crystal may be unstable against one.", "The hull is built from a list of measured and predicted phases of these elements, in the same method. Most of those were relaxed by a learned potential and then loosely by DFT, which in a few left the potential's cell as it was.", "In our tests the cohesive energies of 22 transition metals missed by 0.4 eV per atom on average, and a compound carries its elements' errors in proportion.", "The formation energy is relative to bcc Cs, fcc Rh and O₂ molecules.", "Its gap is called direct or indirect in the zone of the magnetic cell, which is twice as large as the crystal's primitive cell and folds its bands.", "Without a U, the gap in r²SCAN+rVV10 of a compound with moments on an open d shell can be several times too narrow.", "The calculation leaves out spin–orbit coupling, which is strong on Rh, and can change or remove the moments, and with them the order and any gap.", "r²SCAN+rVV10 can choose the wrong magnetic order, or give one to a crystal that really has none."], "structure": {"cell": {"a": 8.584, "c": 5.804}, "sites": [["Cs", "8h", 0.2038, 0.3988, 0], ["Rh", "2a", 0, 0, 0], ["O", "8h", 0.0679, 0.7874, 0]], "relaxed_in": "r²SCAN+rVV10", "before_relaxation": {"source": "a calculated one from the Alexandria database", "space_group": "I4/m", "cell": {"a": 8.866, "c": 5.972}, "sites": [["Cs", "8h", 0.2055, 0.386, 0], ["Rh", "2a", 0, 0, 0], ["O", "8h", 0.0636, 0.789, 0]]}}, "values": {"formation_energy_eV_per_atom": -1.335, "energy_above_hull_meV_per_atom": 8, "cohesive_energy_eV_per_atom": 3.59, "band_gap_eV": 1.14, "gap_is_direct": false, "least_direct_gap_eV": 1.21, "density_g_per_cm3": 5.42, "volume_Å3_per_atom": 23.76, "magnetic_order": "antiferromagnetic", "kind_of_order_is_decided_in_this_method": true, "net_moment_μB_per_formula_unit": 0.0, "dimensions_of_bonding": 3, "is_polar": false, "nearest_neighbours_Å": {"Rh–O": 1.92, "Cs–O": 2.83}, "neighbours": {"Cs": "5 O (4 at 2.83 to 3.00 and 1 at 3.53 Å)", "Rh": "4 O at 1.92 Å [RhO₄ square]", "O": "1 Rh at 1.92 Å and 5 Cs (4 at 2.83 to 3.00 and 1 at 3.53 Å)"}, "shortest_distances_of_other_pairs_Å": {"Cs–Cs": 3.8, "Cs–Rh": 3.84}, "lowest_mixture_of_other_formulas": [{"formula": "Cs3RhO4", "space_group": "Pnma", "share_of_atoms": 0.444, "formation_energy_eV_per_atom": -1.29, "structure_is_from": "Alexandria"}, {"formula": "Cs3RhO3", "space_group": "Cmcm", "share_of_atoms": 0.389, "formation_energy_eV_per_atom": -1.278, "structure_is_from": "Alexandria"}, {"formula": "Cs2O", "space_group": "R-3m", "share_of_atoms": 0.167, "formation_energy_eV_per_atom": -1.195, "structure_is_from": "the Materials Project"}], "energy_above_that_mixture_meV_per_atom": -65}, "notes_on_the_results": {"notes": ["The crystal lies 8 meV per atom above another structure of this formula, one built by analogy with a form of Cs₄IrO₄, in space group C2/m. That structure has a formation energy of −1.342 eV per atom and 23.8 Å³ per atom, and is listed with 9 atoms in its primitive cell. On its own mesh of k-points, that structure's gap is 1.0 eV in r²SCAN+rVV10 (a full calculation may find another magnetic order, and a gap that differs by about 1 eV)."], "on_the_method": {"known_error": "On compounds with a large volume per atom in our tests, it missed measured formation enthalpies by 0.06 eV per atom and volumes by 1.7% on average. Its competing phases and elements may have used any of our builds. Put on one zero, their energies agreed within 0.13 meV per atom in nine of ten, but about one magnetic run in fifty ended in another state."}}, "run_times": {"relaxation_and_ground_state": ["The learned potential PET-MAD, first guess at the structure, which DFT may not use (9 atoms): 15 s on 4 vCPUs (Intel Xeon).", "r²SCAN+rVV10 single point, 5 runs: from 7 s (9 atoms, 45 k-points, spin-polarised) to 15 s (18 atoms, 24 k-points, spin-polarised, light settings) on 4 vCPUs (Intel Xeon), summing to 49 s.", "r²SCAN+rVV10 single point, 5 runs (spin-polarised): from 4 s (18 atoms, 24 k-points, light settings) to 40 s (18 atoms, 128 k-points) on 16 vCPUs, summing to 76 s.", "r²SCAN+rVV10 relaxation (9 atoms, 96 k-points, spin-polarised, 5 steps): 11 s on 16 vCPUs (Intel Xeon).", "r²SCAN+rVV10 single point with band energies, 2 runs (18 atoms, 128 k-points, spin-polarised): 52 s (bands at 61 k-points) and 64 s (bands at 106 k-points) on 16 vCPUs (Intel Xeon).", "Together these used 58 vCPU-minutes."]}}